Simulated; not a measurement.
{"formula": "CuHg2GaS4", "space_group": "I-4", "property": "point defect", "of": {"defect": "Mn on Cu's site"}, "method": {"name": "HSE06 supercell at one k-point, with the atoms held where r²SCAN left them after a search in PBEsol, and corrected for its size", "program": "VASP 6.6.1, with our DFT code for the band gap and the permittivities, and pydefect 0.10.1 for the correction", "known_error": "Twelve levels of V to Ni in five semiconductors, none an oxide or halide, lay 0.2 eV too near the valence band on average and up to 0.75."}, "notes": ["Charges from +4 to 0 were calculated, in a supercell of 48 atoms whose images lie 10.5 Å apart. There, at one mean-value k-point, away from Γ, VASP relaxed 24 defect structures with PBEsol, and then, with r²SCAN, the best at each charge that the defect held. A relaxation stops, often at its first step in the second functional, once it is predicted to gain under 4 meV more in the first or 8 meV in the second, and that gain is counted. One that runs out of steps may have up to 50 meV left. The size correction (after Kumagai and Oba) uses a static permittivity of 16 to 21 by axis, from our DFT code's perturbation theory with r²SCAN. That functional gives this crystal a direct gap of only 0.18 eV, so the permittivity is a rough one, from a coarse k-mesh that avoids the points of high symmetry.", "Where Mn has a partly filled d or f shell, its levels are less sure, since its structures and spins are r²SCAN's, and a hybrid too can misplace such a shell.", "Only the nearest neighbours are listed, so longer bonds may be left out.", "The remaining notes are on the crystal's structure and ground state.", "r²SCAN puts Cu's and Ag's filled d levels too high, so such a compound's gap is typically 0.6 to 1.1 eV too narrow, and can close."], "caution": "Some of these results are doubtful; see the notes after them.", "structure": {"cell": {"a": 5.661, "c": 10.972}, "sites": [["Cu", "2a", 0, 0, 0], ["Hg", "2b", 0, 0, 0.5], ["Hg", "2c", 0, 0.5, 0.25], ["Ga", "2d", 0, 0.5, 0.75], ["S", "8g", 0.2075, 0.2506, 0.8758]], "relaxed_in": "r²SCAN", "starting_structure": "a calculated one from the Alexandria database"}, "values": {"host_band_gap_eV": 0.98, "stable_charges": [1, 0], "further_charges_may_be_stable": true, "transition_levels": [{"charges": "+1/0", "above_valence_band_eV": null, "below_conduction_band_eV": null}]}, "ground_state": {"method": "r²SCAN", "program": "our DFT code", "energy_above_hull_meV_per_atom": 17, "magnetic_order": "none"}, "notes_on_the_results": {"notes": ["VASP then ran HSE06 on two of the defect's structures and on the perfect cell, with the atoms held. Those are the states that were stable in r²SCAN or might become so, and the hybrid hasn't tested any other charge. The valence-band top is the perfect cell's highest level, moved by r²SCAN's step from its k-point to the true top, and the gap of 1.0 eV is HSE06's by our DFT code. These values leave out spin–orbit coupling, which narrows the ground state's gap by 0.04 eV.", "As the Fermi level rises through the gap, the defect's charge goes from +1 to 0. (+1/0) isn't settled: at a charge of 0, a further electron may well be held like the one before it, but this method can't show by how much. It isn't known whether the defect can turn negative.", "Counting from the valence-band top, the study from r²SCAN's energies, in the same gap, has (+1/0) not settled.", "At a charge of +1, with five unpaired electrons and 97% of the atoms' spin on one Mn, it has 4 S at 2.41 Å, where Cu had 4 S at 2.29 Å.", "In HSE06 some of the charge is in a band at a charge of 0, so that state is left out.", "These further numbers aren't settled. A state at a charge of 0 isn't counted, since some of the charge is in a band. If it is counted, then by HSE06's own states, at +1 and 0, (+1/0) lies 0.96 eV inside the conduction band. The energy of so spread an electron depends on the cell. At its one k-point, the perfect crystal's lowest empty level lies 1.14 eV above the conduction-band bottom, and the electron gains up to 0.12 eV by exchange with itself."]}, "run_times": {"this_property": ["Our DFT code, r²SCAN single point (8 atoms, 4×4×4 k-mesh): 7 s on 4 vCPUs (AMD EPYC).", "Our DFT code, HSE06 single point, 2 runs (8 atoms, 5×5×5 k-mesh): 52 to 75 s each on 16 vCPUs (AMD EPYC).", "Our DFT code, HSE06 single point with band energies (8 atoms, 5×5×5 k-mesh, bands at 3 k-points): 89 s on 16 vCPUs (AMD EPYC).", "Our DFT code, r²SCAN single point with band energies (8 atoms, 5×5×5 k-mesh, bands at 4 k-points): 8 s on 4 vCPUs (AMD EPYC).", "Our DFT code, r²SCAN DFPT permittivity and Born charges with their ground state (8 atoms, 4×4×4 k-mesh): 1.9 min on 16 vCPUs (AMD EPYC).", "Our DFT code, r²SCAN DFPT Γ-point phonons with their ground state (8 atoms, 4×4×4 k-mesh): 7.2 min on 16 vCPUs (AMD EPYC).", "pydefect, finite-size charge corrections, 23 runs: 2 to 3 s each on 4 vCPUs, summing to 52 s.", "Its runs, timed or not, include those on the perfect crystal, and the semilocal search for the defect's structures."]}}